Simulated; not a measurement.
{"material": "amorphous SiO₂/largely crystalline HfO₂ with an oxide layer of 50% Gd and 50% Ti", "family": "dipole layers between amorphous silica and largely crystalline hafnia", "design": {"dopant": "Gd", "codopant": "Ti", "share": 50}, "added_cations_1e14_per_cm2": {"Gd": 3.63, "Ti": 3.63}, "method": "Learned potentials made this structure. NEP89 quenched the two films, and PET-MAD relaxed them, and then, with every mass set to 25 u, melted the middle of the stack at 5000 K, held it at 3200 K for 4.5 ps, cooled it to 1400 K in 9 ps and then to 100 K, and relaxed it. r²SCAN in VASP at 420 eV (PAW, Γ point, dipole correction) then relaxed it for up to 12 steps, towards 0.12 eV/Å. Atoms tagged 0 stayed where the potentials put them, and those tagged 2 moved as one body. A threshold shift is the vacuum step of a blank, which is the same stack with a layer of HfO₂, less this stack's. The learned potential is poor for open 4f shells, so it melted Y in place of Gd, and only the DFT relaxation tells the two apart. There Gd is trivalent, with its 4f electrons held in the core, so their levels are left out of the gap. Our DFT code has no PAW file of Eu, Gd or Yb with 4f in the core, so VASP calculated these cells. The undoped ones are our DFT code's.", "check_against_measurements": "This method missed its check: for six elements, differences between mean shifts were 0.32 V off, where 0.25 was allowed and predicting no change gives 0.44. That supports a large change's direction, and not its size. The other quantities are unchecked. Measured with Gd alone, in other stacks: about −0.35 V from a cap of unknown dose, though +0.11 V without the gate's silicon overlayer (Caraveo-Frescas et al., Applied Physics Letters, 2012). Measured with Ti alone, in other stacks: about +0.25 V for 1 nm of its oxide (Maeng et al., Applied Physics Letters 96, 082905, 2010).", "limits": "There is no silicon channel, gate metal or fixed charge, and the layer was put at the interface by hand. The potentials have no explicit long-range electrostatics. PET-MAD's energies favour large dipoles more than r²SCAN's do, so it probably exaggerates differences between layers. The slab's free faces can set its gap. The melt's height is fixed by an assumed volume for each oxide, which the added thickness mostly repeats.", "note": "This is one small glass. Its step scatters from glass to glass by 0.6 to 1.2 V, depending on the layer, so only the mean of many is a prediction. A state's shares are of its weight inside VASP's PAW spheres, and another division would give other shares.", "zero_of_the_shifts": "The blank only adds HfO₂ to HfO₂, which should shift nothing, yet its vacuum step lies 0.26 ± 0.05 V from that of the stack with no layer, for an unknown cause. So the zero of these shifts is unsure by about that much, and those from the blank were mostly more negative than the measured ones.", "threshold_shift_of_all_cells_V": {"mean": -0.309, "standard_error": 0.072, "cells": 126, "mean_from_the_stack_with_no_layer": -0.04}, "r2SCAN": {"vacuum_step_hafnia_less_silica_eV": -2.271, "slab_gap_eV": 2.353, "highest_filled_state_shares": {"O": 0.96, "Si": 0.01, "Hf": 0.0, "Gd": 0.03, "Ti": 0.0}, "lowest_empty_state_shares": {"O": 0.09, "Si": 0.0, "Hf": 0.04, "Gd": 0.0, "Ti": 0.86}, "threshold_shift_V": 0.366, "largest_force_left_eV_per_angstrom": 0.627, "dopants": {"Gd": {"effective_coordination_number": 4.96, "oxygen_bond_angstrom": 2.262, "share_of_its_oxygens_on_Si": 0.39, "share_of_its_oxygens_on_Hf": 0.5}, "Ti": {"effective_coordination_number": 4.22, "oxygen_bond_angstrom": 1.867, "share_of_its_oxygens_on_Si": 0.39, "share_of_its_oxygens_on_Hf": 0.61}}, "Si_O_Si_bridges": 39, "oxygens_on_one_Si": 19, "O_O_bonds": 0}, "structure_from_the_learned_potentials": {"cell_angstrom": [10.5, 10.5, 29.0], "elements": "O O O O O Si O Si O O O O Si O Si O Si O Si O O O O Si O Si Si Si O Si O O O Si O Si Si O Si Si O O Si O O Si O Si O O O O O O O Si Si O O O O Si O O O O O O Si O O Si O Hf O O O O Hf Hf O O Hf O O Hf O O Hf O Hf O O O O O Hf O Hf O O O O O O O Hf O O O Hf Hf Hf O O Hf O Hf Hf O O O Hf Hf Hf O O O O O O Hf Hf Hf O O Hf O O O O O O Hf O O O O O O Gd Ti O Gd Gd Ti Ti Ti O O O Gd O O O O", "tags": "0001011101010110011000000001011011100000001011011100110001011111101111011222212112112211212122221211222212212112211212122211112221121112111112121111111111111111111111", "positions_angstrom": [[1.98, 3.914, 7.968], [7.871, 2.614, 8.086], [5.545, 5.747, 6.59], [6.186, 0.132, 10.437], [4.013, 0.08, 6.01], [1.938, 0.964, 12.167], [5.605, 8.184, 10.486], [0.775, 6.053, 11.38], [9.98, 6.447, 5.208], [7.447, 1.421, 12.415], [4.756, 4.007, 8.358], [4.675, 3.958, 15.826], [0.583, 4.335, 8.698], [7.983, 6.727, 10.347], [3.284, 4.878, 12.39], [0.914, 9.46, 8.948], [7.845, 2.907, 6.471], [1.063, 2.272, 12.71], [2.177, 10.368, 9.531], [8.814, 4.104, 5.95], [8.344, 1.584, 5.636], [6.611, 7.559, 8.267], [1.002, 4.284, 5.555], [5.262, 9.753, 6.626], [1.362, 9.98, 6.434], [8.335, 0.04, 6.158], [10.143, 5.045, 6.049], [7.659, 0.349, 11.166], [5.351, 8.254, 6.003], [5.648, 1.155, 18.972], [9.078, 3.166, 13.572], [2.798, 0.661, 8.262], [0.986, 7.608, 11.301], [3.751, 0.309, 16.641], [1.407, 10.166, 12.906], [9.176, 7.733, 5.847], [5.084, 4.227, 6.788], [10.095, 8.07, 7.144], [2.203, 3.553, 6.38], [0.196, 9.522, 7.499], [6.27, 3.27, 6.22], [4.989, 9.603, 8.213], [10.462, 2.354, 13.851], [9.394, 0.018, 7.413], [8.57, 1.298, 10.173], [5.0, 4.246, 9.975], [2.123, 1.965, 6.075], [5.069, 9.584, 9.844], [8.492, 9.614, 11.701], [5.747, 5.656, 9.935], [6.756, 10.362, 6.497], [8.835, 9.25, 5.229], [1.733, 5.269, 12.411], [4.138, 6.136, 13.043], [10.26, 2.956, 8.871], [2.582, 0.539, 6.662], [6.294, 7.138, 6.72], [3.487, 9.682, 10.236], [7.734, 7.048, 6.039], [6.52, 3.147, 14.051], [8.46, 3.946, 10.531], [8.405, 5.481, 11.282], [3.497, 1.244, 12.354], [3.651, 4.419, 10.869], [1.537, 0.892, 10.58], [10.331, 5.324, 7.651], [5.897, 3.238, 10.933], [0.811, 5.185, 10.012], [8.774, 2.686, 9.426], [5.063, 0.895, 17.454], [3.7, 4.014, 5.972], [6.487, 7.05, 9.784], [8.682, 2.482, 20.073], [1.577, 7.402, 22.264], [5.074, 0.719, 23.792], [10.326, 1.032, 21.965], [5.073, 3.526, 23.729], [9.15, 5.401, 15.797], [8.577, 2.152, 22.259], [1.733, 6.341, 18.36], [1.547, 7.571, 20.059], [1.574, 0.719, 23.787], [3.369, 3.764, 19.646], [7.13, 0.27, 19.134], [5.078, 8.779, 23.738], [5.078, 7.403, 22.268], [5.325, 6.449, 15.933], [1.554, 10.084, 20.001], [3.327, 10.068, 23.363], [3.566, 3.854, 13.64], [10.328, 10.07, 23.361], [5.116, 4.904, 19.795], [3.326, 1.033, 21.972], [8.577, 5.967, 23.789], [5.072, 5.965, 23.791], [6.83, 8.811, 21.786], [7.905, 1.509, 14.653], [10.326, 6.285, 21.969], [8.476, 1.437, 18.01], [5.046, 7.618, 20.127], [1.575, 5.966, 23.785], [3.326, 6.286, 21.969], [1.573, 3.526, 23.724], [6.826, 6.287, 21.976], [8.354, 2.932, 16.339], [3.32, 3.556, 21.774], [10.324, 4.815, 23.354], [10.302, 2.507, 17.99], [10.326, 8.806, 21.783], [8.067, 7.912, 15.729], [1.295, 1.09, 18.674], [3.322, 4.816, 23.355], [5.075, 2.152, 22.262], [6.274, 0.401, 14.482], [0.732, 3.141, 15.205], [6.828, 10.069, 23.367], [9.83, 0.942, 14.381], [1.575, 2.151, 22.256], [5.113, 6.388, 18.183], [1.58, 8.777, 23.733], [8.575, 3.528, 23.728], [10.321, 3.557, 21.771], [2.792, 3.587, 16.283], [10.377, 8.78, 19.568], [6.674, 8.878, 19.692], [6.686, 2.486, 18.417], [6.824, 3.56, 21.776], [6.826, 1.037, 21.978], [8.578, 8.778, 23.741], [0.14, 7.629, 17.818], [8.544, 8.09, 20.038], [6.824, 4.817, 23.36], [7.031, 4.072, 19.634], [3.289, 9.024, 19.627], [6.251, 8.111, 17.937], [8.581, 0.72, 23.789], [10.331, 3.858, 19.685], [1.503, 2.368, 20.188], [3.383, 5.045, 17.964], [2.488, 5.54, 15.609], [7.954, 0.371, 16.442], [3.335, 8.81, 21.782], [8.791, 5.039, 19.653], [8.578, 7.405, 22.269], [0.034, 7.794, 14.624], [3.186, 1.556, 15.717], [6.755, 5.203, 17.892], [1.641, 4.948, 19.885], [2.701, 10.364, 17.832], [4.882, 2.214, 20.046], [4.603, 1.81, 13.969], [9.659, 7.29, 15.996], [9.774, 5.835, 12.005], [6.934, 4.787, 15.776], [10.35, 8.835, 12.648], [10.005, 3.904, 16.368], [7.171, 3.31, 12.296], [4.068, 5.614, 14.812], [3.327, 7.613, 18.16], [0.552, 4.805, 17.578], [4.912, 10.22, 19.693], [6.378, 9.265, 15.961], [9.975, 0.011, 18.574], [2.68, 2.609, 18.05], [7.33, 5.157, 12.447], [4.23, 9.582, 15.786]]}, "structure_after_r2SCAN": {"cell_angstrom": [10.5, 10.5, 29.0], "elements": "O O O O O Si O Si O O O O Si O Si O Si O Si O O O O Si O Si Si Si O Si O O O Si O Si Si O Si Si O O Si O O Si O Si O O O O O O O Si Si O O O O Si O O O O O O Si O O Si O Hf O O O O Hf Hf O O Hf O O Hf O O Hf O Hf O O O O O Hf O Hf O O O O O O O Hf O O O Hf Hf Hf O O Hf O Hf Hf O O O Hf Hf Hf O O O O O O Hf Hf Hf O O Hf O O O O O O Hf O O O O O O Gd Ti O Gd Gd Ti Ti Ti O O O Gd O O O O", "tags": "0001011101010110011000000001011011100000001011011100110001011111101111011222212112112211212122221211222212212112211212122211112221121112111112121111111111111111111111", "positions_angstrom": [[1.98, 3.914, 7.968], [7.871, 2.614, 8.086], [5.545, 5.747, 6.59], [6.006, 0.286, 10.363], [4.013, 0.08, 6.01], [1.512, 0.887, 12.148], [5.598, 8.269, 10.487], [0.546, 6.122, 11.326], [9.98, 6.447, 5.208], [7.235, 1.46, 12.399], [4.756, 4.007, 8.358], [3.729, 3.6, 15.696], [0.583, 4.335, 8.698], [7.886, 6.683, 10.474], [3.141, 4.975, 12.245], [0.914, 9.46, 8.948], [7.845, 2.907, 6.471], [0.489, 2.08, 12.755], [2.113, 10.409, 9.53], [8.814, 4.104, 5.95], [8.344, 1.584, 5.636], [6.611, 7.559, 8.267], [1.002, 4.284, 5.555], [5.262, 9.753, 6.626], [1.362, 9.98, 6.434], [8.335, 0.04, 6.158], [10.143, 5.045, 6.049], [7.46, 0.427, 11.104], [5.351, 8.254, 6.003], [4.695, 0.738, 18.851], [8.7, 2.941, 14.064], [2.798, 0.661, 8.262], [0.424, 7.676, 11.179], [2.841, -0.105, 16.492], [0.981, 10.078, 12.87], [9.176, 7.733, 5.847], [5.084, 4.227, 6.788], [10.095, 8.07, 7.144], [2.203, 3.553, 6.38], [0.196, 9.522, 7.499], [6.27, 3.27, 6.22], [4.989, 9.603, 8.213], [9.982, 1.926, 13.976], [9.394, 0.018, 7.413], [8.503, 1.304, 10.195], [4.834, 4.364, 9.92], [2.123, 1.965, 6.075], [4.982, 9.631, 9.827], [8.122, 9.61, 11.65], [5.654, 5.726, 9.956], [6.756, 10.362, 6.497], [8.835, 9.25, 5.229], [1.705, 5.695, 12.354], [4.079, 5.938, 13.201], [10.26, 2.956, 8.871], [2.582, 0.539, 6.662], [6.294, 7.138, 6.72], [3.407, 9.71, 10.246], [7.734, 7.048, 6.039], [5.993, 3.024, 14.027], [8.274, 3.903, 10.467], [8.27, 5.348, 11.313], [3.048, 1.185, 12.389], [3.443, 4.656, 10.69], [1.328, 0.896, 10.53], [10.331, 5.324, 7.651], [5.552, 3.262, 10.907], [0.754, 5.178, 10.027], [8.758, 2.679, 9.421], [4.193, 0.388, 17.312], [3.7, 4.014, 5.972], [6.453, 7.097, 9.799], [7.697, 2.061, 19.93], [0.563, 6.994, 22.122], [4.06, 0.311, 23.65], [9.312, 0.624, 21.823], [4.059, 3.118, 23.587], [8.432, 5.11, 15.7], [7.563, 1.744, 22.117], [0.728, 5.898, 18.278], [0.536, 7.156, 19.949], [0.56, 0.311, 23.645], [2.408, 3.371, 19.575], [6.174, -0.139, 19.023], [4.064, 8.371, 23.596], [4.063, 6.995, 22.126], [4.23, 6.123, 15.999], [0.593, 9.65, 19.855], [2.313, 9.659, 23.221], [3.068, 3.745, 13.308], [9.314, 9.661, 23.219], [4.141, 4.498, 19.686], [2.312, 0.625, 21.829], [7.563, 5.558, 23.647], [4.058, 5.557, 23.649], [5.816, 8.403, 21.644], [7.276, 1.225, 14.628], [9.312, 5.877, 21.827], [7.544, 1.045, 17.945], [4.055, 7.231, 20.0], [0.561, 5.557, 23.643], [2.312, 5.878, 21.827], [0.559, 3.118, 23.582], [5.812, 5.879, 21.834], [7.469, 2.586, 16.337], [2.306, 3.147, 21.632], [9.31, 4.407, 23.212], [9.389, 2.026, 17.895], [9.312, 8.398, 21.641], [6.92, 7.167, 15.634], [0.346, 0.656, 18.554], [2.308, 4.408, 23.213], [4.061, 1.743, 22.12], [5.634, 0.215, 14.317], [0.134, 2.519, 15.407], [5.814, 9.661, 23.225], [9.186, 0.522, 14.261], [0.561, 1.743, 22.114], [4.126, 6.02, 18.09], [0.565, 8.369, 23.591], [7.561, 3.119, 23.586], [9.307, 3.149, 21.629], [1.893, 3.192, 16.36], [9.377, 8.364, 19.465], [5.686, 8.485, 19.562], [5.71, 2.068, 18.28], [5.81, 3.152, 21.634], [5.812, 0.628, 21.836], [7.564, 8.37, 23.599], [-0.875, 7.2, 17.729], [7.542, 7.677, 19.925], [5.81, 4.408, 23.218], [6.036, 3.668, 19.471], [2.308, 8.61, 19.488], [5.27, 7.759, 17.807], [7.567, 0.312, 23.646], [9.364, 3.424, 19.531], [0.463, 1.933, 20.073], [2.4, 4.639, 17.906], [1.517, 5.034, 15.485], [7.21, -0.036, 16.313], [2.321, 8.401, 21.64], [7.808, 4.589, 19.519], [7.563, 6.997, 22.127], [-0.962, 7.725, 14.684], [2.387, 1.229, 15.657], [5.778, 4.856, 17.781], [0.656, 4.529, 19.806], [1.762, 9.952, 17.662], [3.931, 1.803, 19.937], [3.994, 1.768, 14.097], [8.686, 6.962, 15.953], [9.666, 5.582, 12.038], [6.159, 4.906, 15.612], [9.842, 8.791, 12.688], [9.101, 3.469, 16.146], [6.676, 3.266, 12.327], [3.159, 5.218, 14.768], [2.303, 7.186, 18.062], [-0.372, 4.328, 17.511], [3.93, 9.813, 19.572], [5.486, 8.933, 15.758], [8.996, -0.414, 18.52], [1.829, 2.134, 18.07], [7.192, 5.02, 12.49], [3.34, 9.196, 15.593]]}, "run_times": ["melt and quench of 2 cells with the learned potential PET-MAD, 64 runs (166 atoms): 3,699 to 5,642 s each on 4 vCPUs (AMD EPYC).", "r²SCAN relaxation in VASP, 128 runs (166 atoms): 1,316 to 18,866 s each on 16 vCPUs (AMD EPYC, Intel Xeon).", "HSE06 single point in VASP, 4 runs (166 atoms): 1,279 to 2,992 s each on 16 vCPUs (AMD EPYC, Intel Xeon)."]}